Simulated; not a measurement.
{"formula": "CrIr3", "space_group": "P6_3/mmc", "property": "electric field gradients and quadrupole couplings", "method": {"name": "r²SCAN", "program": "dft", "known_error": "These runs use the DFT code's usual PAW data, as the ground state did."}, "notes": ["The gradients are for atoms at rest. Vzz is the tensor's principal value of largest size. A coupling is the size of eQVzz/h, for the isotope's tabulated quadrupole moment Q (Stone, IAEA, INDC(NDS)-0833, 2021).", "Spin–orbit coupling is left out, which can move the gradients at and beside Ir. In our tests it moved some heavy elements' by next to nothing, and Bi's in Bi₂Se₃ by over half.", "The gradients are those of the magnetic state, whose order, uneven filling of the orbitals or slight distortion can give a site a gradient or an asymmetry that the structure's symmetry forbids. Where it makes a site's atoms differ, the largest is given. An NQR line leaves out the hyperfine field of that order, which would split it.", "The remaining notes are on the crystal's structure and ground state.", "r²SCAN puts the magnetic metals Cr, Fe and Co too low in energy beside many of their compounds, so one that has been made can seem unstable, most of all where that element is among its competing phases.", "r²SCAN can give a metal moments that are too large, or that the real one lacks, and can choose the wrong order."], "caution": "Some of these results are doubtful; see the notes after them.", "values": {"sites": {"Cr": {"Vzz_1e21_V_per_m2": -0.68, "asymmetry": 0.0, "isotope": "53Cr", "quadrupole_coupling_size_MHz": 2.46, "highest_NQR_line_MHz": 1.23}, "Ir": {"Vzz_1e21_V_per_m2": 4.77, "asymmetry": 0.93, "Vzz_axis": "at right angles to c (towards a neighbouring Cr)", "isotope": "191Ir", "quadrupole_coupling_size_MHz": 94.1, "highest_NQR_line_MHz": 53.4}}}, "structure": {"cell": {"a": 5.412, "c": 4.315}, "sites": [["Cr", "2c", "1/3", "2/3", 0.25], ["Ir", "6h", 0.8321, 0.6642, 0.25]], "relaxed_in": "r²SCAN", "starting_structure": "a calculated one from the Open Quantum Materials Database"}, "ground_state": {"method": "r²SCAN", "program": "dft", "energy_above_hull_meV_per_atom": 41, "magnetic_order": "ferromagnetic"}, "notes_on_the_results": {"notes": ["By Löwdin's projections in the DFT code, Ir's d orbitals hold 7.85 electrons, and dxy + dx²−y² − (dxz + dyz)/2 − dz² is −0.03, with z along the axis of Vzz. These counts move charge from anions to cations, so they compare only between sites with like neighbours, and to about 0.03 electron. A positive imbalance makes Vzz more positive, but uneven p orbitals, which aren't counted, often outweigh it.", "The gradient at Ir is less sure than the known error says.", "At Cr, a coarser mesh of k-points may change the gradient by up to a quarter, or by 0.04 × 10²¹ V/m² where it is small.", "Where the asymmetry is near 1, Vzz's sign and axis say little.", "The remaining notes are on the crystal's structure and ground state.", "The crystal lies 41 meV per atom above another structure of this formula, one from the Materials Project in space group Pm-3m."]}, "run_times": {"this_property": ["r²SCAN single point with electric field gradients (8 atoms, 4,275 k-points, spin-polarised): 57 s on 16 vCPUs (Intel Xeon).", "r²SCAN single point with electric field gradients on a coarser k-mesh as a check (8 atoms, 2,160 k-points, spin-polarised): 64 s on 4 vCPUs (Intel Xeon).", "r²SCAN single point (8 atoms, 972 k-points, spin-polarised): 2.2 min on 4 vCPUs (Intel Xeon).", "Together these used 28 vCPU-minutes."]}}